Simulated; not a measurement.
{"formula": "Sc2Mg2Ir4B", "space_group": "I4/mmm", "property": "Bader charges", "method": {"name": "r²SCAN, with Bader's analysis of the density", "program": "our DFT code", "known_error": "In our tests on over 100 crystals, our DFT code's and VASP's mean charges of an element differed by 0.01 e in the median, and by about 0.3 e at most, in perchlorates, where our DFT code's match a calculation with all the electrons."}, "notes": ["A Bader charge is not an oxidation state: in a salt it's usually smaller, and in an alloy it also counts how the atoms share the space.", "Our own script averages the atoms' charges, and gives any maximum of the density on a bond between two like atoms of a non-metal or metalloid to those atoms.", "Electrons between the atoms, as in an electride, count as an atom's unless the density has a maximum there.", "The values leave out spin–orbit coupling."], "structure": {"cell": {"a": 6.021, "c": 7.531}, "sites": [["Sc", "4d", 0, 0.5, 0.25], ["Mg", "4e", 0, 0, 0.3], ["Ir", "8h", 0.2414, 0.2414, 0], ["B", "2a", 0, 0, 0]], "relaxed_in": "r²SCAN", "starting_structure": "a calculated one from the Alexandria database"}, "values": {"mean_charges_e": {"Sc": 1.67, "Mg": 1.6, "Ir": -1.6, "B": -0.13}, "mean_basin_volumes_Å3": {"Sc": 10.0, "Mg": 5.1, "Ir": 24.6, "B": 7.8}}, "ground_state": {"method": "r²SCAN", "program": "our DFT code", "energy_above_hull_meV_per_atom": 76, "magnetic_order": "none"}, "run_times": {"this_property": ["Our DFT code, r²SCAN single point with Bader charges (9 atoms, 9×9×9 k-mesh): 28 s on 4 vCPUs (Intel Xeon)."]}}